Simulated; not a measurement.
{"subject": "A step of wet etching: the Si–Ge bond of SiHF₂–GeH₃, attacked in water by OH⁻, with 3 further water molecules", "context": "The cluster is a free molecule that stands for one site of SiGe, with no lattice to hold it. The etchant is met in TMAH, KOH and ammonia baths. Clusters and etchants are crossed systematically, so this needn't be a workable etch, and one step's rate isn't a film's etch rate.", "cluster_smiles": "F[SiH:1](F)[GeH3:2]", "etchant_smiles": "[OH-:3]", "numbered_atoms": "1 is the centre, 2 leaves it, and 3 or an atom like it attacks. Protons on N, O, S and halogens are free to move, so the names are of the starting forms.", "total_charge": -1, "method": {"search": "A learned potential (OrbMol-v2), with a correction for the solvent that we fitted to DFT, searched at random for the complexes, intermediates and saddles, with protons passing directly or by way of the other molecules. It kept only paths on which the named etchant breaks the named bond, though a water may bind the centre too, and which leave the cluster's other bonds whole. So an attack by another of the molecules, on another bond or on a capping group may be faster. Most of that search ran on a quicker network that we taught to copy the potential, which then refined the lowest. All structures are closed shells, so no path by way of radicals, or of the solid's own electrons and holes, was searched.", "structures_and_vibrations": "B3LYP-D4 in PySCF, in a C-PCM continuum of water with SMD's radii (but at least 2 Å for metals), then converged the lowest candidates, followed each saddle downhill to both its ends by relaxations in short steps, and gave the vibrations, by differences of its forces. Its basis is def2-SVP on H to F, and def2-TZVP on heavier atoms without the main groups' f functions, with diffuse functions on N, chalcogens and halogens. Every structure, vibration and energy here is from DFT or beyond. ", "energies": "Final energies are single points by PySCF, in the def2-TZVPD basis with density fitting, in SMD's continuum of water at 25 °C, with SMD18's radii for Br and I and at least 2 Å for each metal. Elements past Kr have def2's scalar-relativistic core potentials, and there is no other relativity, no spin–orbit coupling and no counterpoise correction. The second continuum is C-PCM, with 1.2 times the van der Waals radii (1.32 Å for H, and at least 2.4 Å for metals) and no surface tensions. The values in a vacuum are on the same structures. There most ions with two or more negative charges don't bind their last electrons, which only the basis holds in. CCSD(T) is a composite estimate of its basis limit in a vacuum, with ωB97M-V's solvation energy added: Hartree–Fock in quadruple zeta, MP2's correlation extrapolated from triple and quadruple zeta (both by PySCF), and Psi4's DLPNO-CCSD(T) less its local MP2 in triple zeta, with its normal cut-offs, but for a tight one on pairs and looser ones on triples. The bases are jun-cc-pV(n+d)Z for H, B to F and Al to Cl, cc-pwCVnZ for the d block, and aug-cc-pwCVnZ less its highest diffuse shell for the heavier p block, with core potentials from Cu on. The d block's outer cores and the heavier p block's d shells are correlated, and other cores are frozen. On 14 small reactions of ours, the local approximation was 0.014 eV (0.6% of their mean size) from canonical CCSD(T) on average, and at most 0.04 eV (3%), and bound every complex a little too weakly.", "charges_and_bond_orders": "Charges, Wiberg's bond orders (both in intrinsic atomic orbitals) and frontier levels are ωB97M-V's in SMD. Atoms are numbered by their lines in that point's own structure, and angles are in degrees.", "free_energies": "A free energy adds to each method's energy the zero-point and thermal terms of a rigid rotor and harmonic oscillator, with Grimme's free-rotor entropy for soft modes, at 1 mol/L. Each state is the lowest arrangement that was found for it, with no symmetry number or entropy of conformers, so values are for one bond. Changes of conformer and of hydrogen bonds, the moves of protons away from an intermediate's centre or within the reactants' and products' complexes, and a metal's uptake of water are all taken to be fast.", "barriers_and_rates": "The barrier is the largest rise in free energy along the path, from the separate reactants, their complex, or any intermediate that is reached before that rise's top. B3LYP-D4, with estimated thermal terms, judges which minima off the path are so reached. But where such a minimum seemed deep enough to raise the barrier, and its way in lay within about 30 kJ/mol of that top, ωB97M-V at 25 °C settles it for all methods. Every method's barrier is along the path that is lowest by ωB97M-V, which needn't be its own lowest. Rates are Eyring's, with no tunnelling or recrossing. The continuum is that of pure water at 25 °C at every temperature, which is a rough stand-in for a hot or concentrated bath, and its own entropy is counted in the energy. Bringing molecules together costs a gas's entropy here, so a barrier from the separate reactants probably grows too fast with temperature, by roughly 15 kJ/mol in 100 K, and these rates give no reliable activation energy."}, "known_errors": "These calculations missed their check against measurements, in every method. On 31 measured rates of molecules in water, ωB97M-V's barriers are 13 kJ/mol (17%) off on average, which is over a hundredfold in rate. It orders 49 of 53 clearly different pairs of molecules' rates rightly, but its differences are about as far off as the measured ones are large. Against 19 etch rates of Si, Ge and their compounds, each taken as one site's barrier, it's 27 kJ/mol (30%) off, and orders only 16 of 21 clear pairs rightly, so it doesn't predict selectivities. Its 22 activation energies are 30 kJ/mol (51%) too low on average. No molecule tested an oxidation, fluoride's attack on Si, or any bond of Si or Ge but Si–O, and nothing tested HfO₂, ZrO₂, a low-k film or any III–V compound but AlN. For bonds of Ge, ωB97M-V rightly makes SiGe slower than Si in TMAH, but with a barrier 40 kJ/mol (46%) too high. That of Ge in H₂O₂ is 57 (83%) too high, which wrongly makes it slower than Si there, though it really etches far faster. Water's own path also runs in such a bath, so a barrier above water's doesn't mean that this etchant slows the step. In our own tests, three new searches in place of the one, with an earlier and less thorough way of following them up, moved 102 barriers by 4 kJ/mol (6%) on average, 13 of them by over 10, and by at most 26. Converging and vibrating the structures again in a triple-zeta basis on every atom moved 21 smaller cases' barriers by 1.2 kJ/mol (1.4%) on average, and by at most 4. The forces leave out the grid's response. Adding it, on a finer grid, moved 34 structures' free energies by 0.3 kJ/mol on average (0.4% of a typical barrier), and by at most 3.", "separate_reactants": {"about": "The zero of every level is the cluster alone at 1 mol/L, and the etchant together with its waters at 1 mol/L, each in the continuum.", "cluster": {"centre": "Si2", "centre's_charge": 1.38, "centre's_neighbours": [{"atoms": "Si2–Ge4", "group": "GeH₃, which leaves", "length_ang": 2.385, "bond_order": 0.95, "charge": 0.19}, {"atoms": "Si2–F1", "group": "F", "length_ang": 1.622, "bond_order": 0.63, "charge": -0.59, "hydrogen_bonds_accepted": 0, "angle_from_the_leaving_atom": 110}, {"atoms": "Si2–F3", "group": "F", "length_ang": 1.622, "bond_order": 0.63, "charge": -0.59, "hydrogen_bonds_accepted": 0, "angle_from_the_leaving_atom": 110}, {"atoms": "Si2–H5", "group": "H", "length_ang": 1.476, "bond_order": 0.88, "charge": -0.18, "angle_from_the_leaving_atom": 119}], "highest_filled_eV": -10.286, "lowest_empty_eV": 1.073}, "etchant_with_its_waters": {"molecules": "OH⁻ + 3 H₂O", "highest_filled_eV": -9.85}}, "mechanism": "associative: the centre takes a new group, and the bond breaks afterwards", "lowest_path_found": [{"point": "the reactants' complex", "molecules": "GeSiH₄F₂ + OH⁻ + 3 H₂O", "free_energy_at_25_C_kJ_per_mol": {"ωB97M-V": 34.2, "PBE0-D3(BJ)": 36.2, "r²SCAN-D4": 32.7, "LC-ωPBE-D3(BJ)": 36.0, "CCSD(T)": 37.7, "ωB97M-V in C-PCM": 39.8}, "energy_without_thermal_terms_by_ωB97M-V_kJ_per_mol": -21.1, "centre": "Si2", "centre's_charge": 1.36, "centre's_neighbours": [{"atoms": "Si2–Ge4", "group": "GeH₃, which leaves", "length_ang": 2.385, "bond_order": 0.95, "charge": 0.19}, {"atoms": "Si2–F1", "group": "F", "length_ang": 1.626, "bond_order": 0.62, "charge": -0.59, "hydrogen_bonds_accepted": 0, "angle_from_the_leaving_atom": 108}, {"atoms": "Si2–F3", "group": "F", "length_ang": 1.62, "bond_order": 0.63, "charge": -0.58, "hydrogen_bonds_accepted": 0, "angle_from_the_leaving_atom": 111}, {"atoms": "Si2–H9", "group": "H", "length_ang": 1.472, "bond_order": 0.88, "charge": -0.18, "angle_from_the_leaving_atom": 121}]}, {"point": "held point 1", "what": "No lower saddle was found for this part, in which Si2–O6 forms and H14 moves from O6 to O7. In its place this is the structure relaxed with Si2–O6 held apart, from which DFT falls to the bonded side when it's let go.", "force_left_on_that_bond_eV_per_ang": 0.03, "free_energy_at_25_C_kJ_per_mol": {"ωB97M-V": 37.4, "PBE0-D3(BJ)": 41.9, "r²SCAN-D4": 36.0, "LC-ωPBE-D3(BJ)": 41.8, "CCSD(T)": 45.6, "ωB97M-V in C-PCM": 36.0}, "energy_without_thermal_terms_by_ωB97M-V_kJ_per_mol": -24.7, "centre": "Si2", "centre's_charge": 1.34, "centre's_neighbours": [{"atoms": "Si2–Ge4", "group": "GeH₃, which leaves", "length_ang": 2.378, "bond_order": 0.95, "charge": 0.18}, {"atoms": "Si2–F1", "group": "F", "length_ang": 1.63, "bond_order": 0.61, "charge": -0.59, "hydrogen_bonds_accepted": 0, "angle_from_the_leaving_atom": 112}, {"atoms": "Si2–F3", "group": "F", "length_ang": 1.648, "bond_order": 0.57, "charge": -0.61, "hydrogen_bonds_accepted": 0, "angle_from_the_leaving_atom": 105}, {"atoms": "Si2–O6", "group": "OH₂", "length_ang": 3.369, "bond_order": 0, "charge": -0.88, "hydrogen_bonds_accepted": 0, "angle_from_the_leaving_atom": 72}, {"atoms": "Si2–H9", "group": "H", "length_ang": 1.468, "bond_order": 0.88, "charge": -0.18, "angle_from_the_leaving_atom": 125}]}, {"point": "intermediate 1", "what": "an adduct", "molecules": "GeSiH₅OF₂⁻ + 3 H₂O", "free_energy_at_25_C_kJ_per_mol": {"ωB97M-V": -58.0, "PBE0-D3(BJ)": -49.8, "r²SCAN-D4": -54.0, "LC-ωPBE-D3(BJ)": -53.9, "CCSD(T)": -51.3, "ωB97M-V in C-PCM": -63.3}, "energy_without_thermal_terms_by_ωB97M-V_kJ_per_mol": -133.6, "centre": "Si2", "centre's_charge": 1.36, "centre's_neighbours": [{"atoms": "Si2–Ge4", "group": "GeH₃, which leaves", "length_ang": 2.403, "bond_order": 0.88, "charge": 0.1}, {"atoms": "Si2–F1", "group": "F", "length_ang": 1.787, "bond_order": 0.42, "charge": -0.65, "hydrogen_bonds_accepted": 1, "angle_from_the_leaving_atom": 91}, {"atoms": "Si2–F3", "group": "F", "length_ang": 1.736, "bond_order": 0.46, "charge": -0.67, "hydrogen_bonds_accepted": 0, "angle_from_the_leaving_atom": 90}, {"atoms": "Si2–O5", "group": "OH", "length_ang": 1.699, "bond_order": 0.67, "charge": -0.88, "hydrogen_bonds_accepted": 1, "angle_from_the_leaving_atom": 119}, {"atoms": "Si2–H9", "group": "H", "length_ang": 1.486, "bond_order": 0.85, "charge": -0.23, "angle_from_the_leaving_atom": 122}]}, {"point": "saddle 1", "what": "Between the two ends of its descents, Si2–Ge4 breaks.", "unstable_mode_per_cm": "60i", "that_mode_mostly_changes": ["Si2–Ge4"], "free_energy_at_25_C_kJ_per_mol": {"ωB97M-V": -29.7, "PBE0-D3(BJ)": -20.5, "r²SCAN-D4": -27.5, "LC-ωPBE-D3(BJ)": -2.7, "CCSD(T)": -28.0, "ωB97M-V in C-PCM": -42.2}, "energy_without_thermal_terms_by_ωB97M-V_kJ_per_mol": -94.6, "centre": "Si2", "centre's_charge": 1.71, "centre's_neighbours": [{"atoms": "Si2–Ge4", "group": "GeH₃, which leaves", "length_ang": 3.262, "bond_order": 0.23, "charge": -0.34}, {"atoms": "Si2–F1", "group": "F", "length_ang": 1.617, "bond_order": 0.61, "charge": -0.59, "hydrogen_bonds_accepted": 0, "angle_from_the_leaving_atom": 79}, {"atoms": "Si2–F3", "group": "F", "length_ang": 1.639, "bond_order": 0.58, "charge": -0.61, "hydrogen_bonds_accepted": 0, "angle_from_the_leaving_atom": 174}, {"atoms": "Si2–O8", "group": "OH", "length_ang": 1.62, "bond_order": 0.8, "charge": -0.9, "hydrogen_bonds_accepted": 1, "angle_from_the_leaving_atom": 86}, {"atoms": "Si2–H9", "group": "H", "length_ang": 1.457, "bond_order": 0.85, "charge": -0.2, "angle_from_the_leaving_atom": 75}]}, {"point": "intermediate 2", "what": "an intermediate with the bond broken and a new group on the centre", "molecules": "SiH₂OF₂ + GeH₃⁻ + 3 H₂O", "free_energy_at_25_C_kJ_per_mol": {"ωB97M-V": -49.3, "PBE0-D3(BJ)": -42.3, "r²SCAN-D4": -51.1, "LC-ωPBE-D3(BJ)": -23.2, "CCSD(T)": -47.6, "ωB97M-V in C-PCM": -59.4}, "energy_without_thermal_terms_by_ωB97M-V_kJ_per_mol": -109.3, "centre": "Si2", "centre's_charge": 1.79, "centre's_neighbours": [{"atoms": "Si2–Ge4", "group": "GeH₃, which leaves", "length_ang": 4.95, "bond_order": 0, "charge": -0.4}, {"atoms": "Si2–F1", "group": "F", "length_ang": 1.611, "bond_order": 0.62, "charge": -0.59, "hydrogen_bonds_accepted": 0, "angle_from_the_leaving_atom": 115}, {"atoms": "Si2–F3", "group": "F", "length_ang": 1.615, "bond_order": 0.61, "charge": -0.58, "hydrogen_bonds_accepted": 1, "angle_from_the_leaving_atom": 56}, {"atoms": "Si2–O5", "group": "OH", "length_ang": 1.593, "bond_order": 0.88, "charge": -0.94, "hydrogen_bonds_accepted": 0, "angle_from_the_leaving_atom": 56}, {"atoms": "Si2–H9", "group": "H", "length_ang": 1.459, "bond_order": 0.87, "charge": -0.19, "angle_from_the_leaving_atom": 135}], "imaginary_modes_counted_as_real_per_cm": ["33i", "8i"]}, {"point": "saddle 2", "what": "Between the two ends of its descents, H13 moves from O5 to Ge4.", "unstable_mode_per_cm": "546i", "that_mode_mostly_changes": ["Ge4–H13", "O5–H13"], "free_energy_at_25_C_kJ_per_mol": {"ωB97M-V": -47.3, "PBE0-D3(BJ)": -42.6, "r²SCAN-D4": -54.3, "LC-ωPBE-D3(BJ)": -27.7, "CCSD(T)": -47.6, "ωB97M-V in C-PCM": -60.2}, "energy_without_thermal_terms_by_ωB97M-V_kJ_per_mol": -91.7, "centre": "Si2", "centre's_charge": 1.78, "centre's_neighbours": [{"atoms": "Si2–Ge4", "group": "GeH₃, which leaves", "length_ang": 4.209, "bond_order": 0, "charge": -0.22}, {"atoms": "Si2–F1", "group": "F", "length_ang": 1.613, "bond_order": 0.62, "charge": -0.59, "hydrogen_bonds_accepted": 0, "angle_from_the_leaving_atom": 86}, {"atoms": "Si2–F3", "group": "F", "length_ang": 1.613, "bond_order": 0.62, "charge": -0.59, "hydrogen_bonds_accepted": 0, "angle_from_the_leaving_atom": 92}, {"atoms": "Si2–O5", "group": "OH", "length_ang": 1.598, "bond_order": 0.86, "charge": -0.93, "hydrogen_bonds_accepted": 2, "angle_from_the_leaving_atom": 38}, {"atoms": "Si2–H9", "group": "H", "length_ang": 1.462, "bond_order": 0.86, "charge": -0.2, "angle_from_the_leaving_atom": 151}], "other_changing_bonds": [{"atoms": "Ge4–H13", "length_ang": 1.954, "bond_order": 0.42}, {"atoms": "O5–H13", "length_ang": 1.146, "bond_order": 0.48}], "other_imaginary_modes_counted_as_real_per_cm": ["17i"]}, {"point": "the products' complex", "molecules": "SiH₃O₂F₂⁻ + GeH₄ + 2 H₂O", "free_energy_at_25_C_kJ_per_mol": {"ωB97M-V": -159.3, "PBE0-D3(BJ)": -135.8, "r²SCAN-D4": -150.9, "LC-ωPBE-D3(BJ)": -149.0, "CCSD(T)": -154.0, "ωB97M-V in C-PCM": -161.3}, "energy_without_thermal_terms_by_ωB97M-V_kJ_per_mol": -229.1, "centre": "Si2", "centre's_charge": 1.71, "centre's_neighbours": [{"atoms": "Si2–Ge4", "group": "GeH₄, which leaves", "length_ang": 4.56, "bond_order": 0, "charge": 0.39}, {"atoms": "Si2–F1", "group": "F", "length_ang": 1.748, "bond_order": 0.46, "charge": -0.68, "hydrogen_bonds_accepted": 0}, {"atoms": "Si2–F3", "group": "F", "length_ang": 1.715, "bond_order": 0.47, "charge": -0.67, "hydrogen_bonds_accepted": 0}, {"atoms": "Si2–O5", "group": "OH", "length_ang": 1.691, "bond_order": 0.67, "charge": -0.88, "hydrogen_bonds_accepted": 1}, {"atoms": "Si2–O6", "group": "OH", "length_ang": 1.69, "bond_order": 0.68, "charge": -0.89, "hydrogen_bonds_accepted": 1}, {"atoms": "Si2–H9", "group": "H", "length_ang": 1.481, "bond_order": 0.82, "charge": -0.26}]}], "barrier": {"at_25_C_kJ_per_mol": {"ωB97M-V": 37.4, "PBE0-D3(BJ)": 41.9, "r²SCAN-D4": 36.0, "LC-ωPBE-D3(BJ)": 51.2, "CCSD(T)": 45.6, "ωB97M-V in C-PCM": 39.8}, "range_over_the_methods_kJ_per_mol": 15.2, "that_range_as_percent_of_ωB97M-V's_barrier": 41, "by_ωB97M-V_it_runs": "from the separate reactants to held point 1", "its_parts_by_ωB97M-V_kJ_per_mol": {"energy_in_a_vacuum": -60.0, "the_continuum": 35.3, "zero_point_energy": 7.2, "thermal_enthalpy": -1.5, "minus_T_times_entropy": 56.4}, "the_same_rise_by_the_structures'_B3LYP-D4_kJ_per_mol": 39.0}, "rates": [{"celsius": 25, "barrier_by_ωB97M-V_kJ_per_mol": 37.4, "log10_of_the_rate_per_second_with_1_mol_per_L_of_etchant": {"ωB97M-V": 6.2, "PBE0-D3(BJ)": 5.4, "r²SCAN-D4": 6.5, "LC-ωPBE-D3(BJ)": 3.8, "CCSD(T)": 4.8, "ωB97M-V in C-PCM": 5.8}, "log10_of_the_dilute_rate_constant_from_the_separate_reactants_by_ωB97M-V_L_per_mol_s": 6.2}, {"celsius": 80, "barrier_by_ωB97M-V_kJ_per_mol": 47.7, "log10_of_the_rate_per_second_with_1_mol_per_L_of_etchant": {"ωB97M-V": 5.8, "PBE0-D3(BJ)": 5.1, "r²SCAN-D4": 6.0, "LC-ωPBE-D3(BJ)": 5.2, "CCSD(T)": 4.6, "ωB97M-V in C-PCM": 5.7}}], "another_path": {"mechanism": "associative: the centre takes a new group, and the bond breaks afterwards", "points": ["the reactants' complex", {"point": "held point 2", "what": "No lower saddle was found for this part, in which Si2–O8 forms. In its place this is the structure relaxed with Si2–O8 held apart, from which DFT falls to the bonded side when it's let go.", "force_left_on_that_bond_eV_per_ang": 0.06, "free_energy_at_25_C_kJ_per_mol": {"ωB97M-V": 41.3, "PBE0-D3(BJ)": 42.7, "r²SCAN-D4": 38.7, "LC-ωPBE-D3(BJ)": 44.7, "CCSD(T)": 45.1, "ωB97M-V in C-PCM": 46.1}, "energy_without_thermal_terms_by_ωB97M-V_kJ_per_mol": -20.3, "centre": "Si2", "centre's_charge": 1.36, "centre's_neighbours": [{"atoms": "Si2–Ge4", "group": "GeH₃, which leaves", "length_ang": 2.387, "bond_order": 0.95, "charge": 0.18}, {"atoms": "Si2–F1", "group": "F", "length_ang": 1.626, "bond_order": 0.62, "charge": -0.59, "hydrogen_bonds_accepted": 0, "angle_from_the_leaving_atom": 108}, {"atoms": "Si2–F3", "group": "F", "length_ang": 1.621, "bond_order": 0.63, "charge": -0.59, "hydrogen_bonds_accepted": 0, "angle_from_the_leaving_atom": 111}, {"atoms": "Si2–O8", "group": "OH₂", "length_ang": 3.368, "bond_order": 0.03, "charge": -0.86, "hydrogen_bonds_accepted": 0, "angle_from_the_leaving_atom": 80}, {"atoms": "Si2–H9", "group": "H", "length_ang": 1.472, "bond_order": 0.88, "charge": -0.18, "angle_from_the_leaving_atom": 120}]}, {"point": "intermediate 3", "what": "an adduct", "molecules": "GeSiH₆OF₂ + OH⁻ + 2 H₂O", "free_energy_at_25_C_kJ_per_mol": {"ωB97M-V": 25.3, "PBE0-D3(BJ)": 23.1, "r²SCAN-D4": 16.0, "LC-ωPBE-D3(BJ)": 26.2, "CCSD(T)": 34.2, "ωB97M-V in C-PCM": 17.1}, "energy_without_thermal_terms_by_ωB97M-V_kJ_per_mol": -41.1, "centre": "Si2", "centre's_charge": 1.35, "centre's_neighbours": [{"atoms": "Si2–Ge4", "group": "GeH₃, which leaves", "length_ang": 2.393, "bond_order": 0.91, "charge": 0.14}, {"atoms": "Si2–F1", "group": "F", "length_ang": 1.711, "bond_order": 0.49, "charge": -0.66, "hydrogen_bonds_accepted": 0, "angle_from_the_leaving_atom": 93}, {"atoms": "Si2–F3", "group": "F", "length_ang": 1.652, "bond_order": 0.58, "charge": -0.61, "hydrogen_bonds_accepted": 0, "angle_from_the_leaving_atom": 118}, {"atoms": "Si2–O5", "group": "OH₂", "length_ang": 1.931, "bond_order": 0.4, "charge": -0.74, "hydrogen_bonds_accepted": 0, "angle_from_the_leaving_atom": 89}, {"atoms": "Si2–H9", "group": "H", "length_ang": 1.478, "bond_order": 0.86, "charge": -0.21, "angle_from_the_leaving_atom": 127}]}, {"point": "saddle 3", "what": "Between the two ends of its descents, H13 moves from O5 to O6 and H14 moves from O6 to O7.", "unstable_mode_per_cm": "588i", "that_mode_mostly_changes": ["O7–H14", "O6–H14"], "free_energy_at_25_C_kJ_per_mol": {"ωB97M-V": 19.4, "PBE0-D3(BJ)": 15.4, "r²SCAN-D4": 7.1, "LC-ωPBE-D3(BJ)": 18.9, "CCSD(T)": 29.0, "ωB97M-V in C-PCM": 9.8}, "energy_without_thermal_terms_by_ωB97M-V_kJ_per_mol": -39.8, "note": "By ωB97M-V, with the thermal terms, it lies under a neighbouring minimum, and so is no barrier from that side.", "centre": "Si2", "centre's_charge": 1.35, "centre's_neighbours": [{"atoms": "Si2–Ge4", "group": "GeH₃, which leaves", "length_ang": 2.393, "bond_order": 0.91, "charge": 0.14}, {"atoms": "Si2–F1", "group": "F", "length_ang": 1.714, "bond_order": 0.48, "charge": -0.66, "hydrogen_bonds_accepted": 0, "angle_from_the_leaving_atom": 94}, {"atoms": "Si2–F3", "group": "F", "length_ang": 1.654, "bond_order": 0.58, "charge": -0.61, "hydrogen_bonds_accepted": 0, "angle_from_the_leaving_atom": 117}, {"atoms": "Si2–O5", "group": "OH₂", "length_ang": 1.914, "bond_order": 0.42, "charge": -0.75, "hydrogen_bonds_accepted": 0, "angle_from_the_leaving_atom": 88}, {"atoms": "Si2–H9", "group": "H", "length_ang": 1.479, "bond_order": 0.86, "charge": -0.22, "angle_from_the_leaving_atom": 126}], "other_changing_bonds": [{"atoms": "O5–H13", "length_ang": 1.05, "bond_order": 0.61}, {"atoms": "O6–H13", "length_ang": 1.478, "bond_order": 0.23}, {"atoms": "O6–H14", "length_ang": 1.143, "bond_order": 0.5}, {"atoms": "O7–H14", "length_ang": 1.301, "bond_order": 0.36}]}, "intermediate 1", "saddle 1", "intermediate 2", "saddle 2", "the products' complex"], "barrier_at_25_C_kJ_per_mol": {"ωB97M-V": 41.3, "PBE0-D3(BJ)": 42.7, "r²SCAN-D4": 38.7, "LC-ωPBE-D3(BJ)": 51.2, "CCSD(T)": 45.1, "ωB97M-V in C-PCM": 46.1}}, "net_reaction": {"about": "That bond's reaction with the neutral reagent, between separate molecules in the continuum with no explicit water, each at 1 mol/L but for water, which is pure. Against eight measured equilibria, ωB97M-V's net reactions are 28 kJ/mol (109%) too favourable for the four in which HF replaces a borate's OH, and 6 (47%) off on average for the rest.", "smiles": "F[SiH](F)[GeH3] + O >> O[SiH](F)F + [GeH4]", "free_energy_at_25_C_kJ_per_mol": {"ωB97M-V": -117.0, "PBE0-D3(BJ)": -102.4, "r²SCAN-D4": -115.8, "LC-ωPBE-D3(BJ)": -108.4, "CCSD(T)": -115.3, "ωB97M-V in C-PCM": -123.8}, "energy_without_thermal_terms_by_ωB97M-V_kJ_per_mol": -101.5}, "other_saddles_or_held_points": {"about": "These are the structures' own B3LYP-D4 energies, with no thermal terms, above the reactants' complex. None is on the paths above.", "list": [{"between": ["the products' complex", "an intermediate with the bond broken and a new group on the centre"], "is_a_saddle": true, "energy_kJ_per_mol": -62.4, "changing_bonds_ang": ["Ge–H 1.88", "O–H 1.23"]}, {"between": ["intermediate 2", "an intermediate with the bond broken and a new group on the centre"], "is_a_saddle": true, "energy_kJ_per_mol": -43.0, "changing_bonds_ang": ["Si–O 2.88"]}, {"between": ["an intermediate with the bond broken and a new group on the centre", "an adduct"], "is_a_saddle": true, "energy_kJ_per_mol": -24.4, "changing_bonds_ang": ["Si–Ge 2.97"]}]}, "starts_in_the_search": 7755, "doubts": ["Some of these results are doubtful; see the notes after them."], "series": ["Si–GeH₃, with H or F on the centre, in which what changes is the number of F groups on the centre", "SiHF₂–GeH₃ with each etchant"], "structures_ang": {"the separate cluster": ["F -2.198 0.396 0.421", "Si -0.675 0.909 0.205", "F -0.264 1.556 1.635", "Ge 0.748 -0.937 -0.296", "H -0.744 2.029 -0.755", "H 2.191 -0.422 -0.421", "H 0.292 -1.558 -1.626", "H 0.650 -1.973 0.837"], "the reactants' complex": ["F -2.000 -1.254 2.500", "Si -1.101 -0.656 1.283", "F -2.203 -0.030 0.275", "Ge 0.033 -2.486 0.254", "O 0.675 1.374 -0.984", "O -0.736 0.036 -2.731", "O -0.802 3.101 0.305", "O 2.305 0.122 0.620", "H -0.351 0.470 1.863", "H 0.713 -2.063 -1.054", "H -1.015 -3.577 -0.037", "H 1.078 -3.035 1.240", "H 1.268 1.919 -1.522", "H -0.182 0.541 -2.042", "H -0.582 -0.898 -2.527", "H -0.223 2.420 -0.183", "H -0.709 2.878 1.242", "H 1.661 0.618 0.005", "H 2.171 0.520 1.492"], "held point 1": ["F 2.999 -0.988 0.837", "Si 1.798 -0.520 -0.162", "F 2.568 -0.745 -1.601", "Ge 0.000 -2.076 -0.196", "O 0.754 -0.010 2.098", "O -0.415 0.520 -2.478", "O -1.152 2.212 -0.660", "O -1.559 1.246 1.630", "H 1.643 0.939 -0.116", "H 0.177 -3.078 0.965", "H -0.011 -2.865 -1.521", "H -1.352 -1.367 -0.024", "H 0.568 -0.784 2.651", "H -0.708 1.205 -1.776", "H 0.398 0.883 -2.856", "H -1.893 2.761 -0.950", "H -2.256 0.580 1.534", "H -1.429 1.653 0.665", "H -0.132 0.435 1.961"], "intermediate 1": ["F -2.191 0.669 0.481", "Si -0.670 1.540 0.825", "F 0.811 2.376 1.177", "Ge -0.022 1.395 -1.485", "O -0.205 0.312 1.902", "O -1.930 -2.009 -0.243", "O 0.783 -2.238 -0.929", "O 2.073 -1.019 1.177", "H -1.472 2.672 1.356", "H 1.451 0.938 -1.655", "H -0.095 2.783 -2.178", "H -0.875 0.444 -2.361", "H -0.860 -0.399 1.983", "H -0.978 -2.073 -0.483", "H -2.064 -1.067 -0.023", "H 0.922 -1.680 -1.710", "H 1.299 -1.794 -0.211", "H 2.720 -0.363 0.878", "H 1.303 -0.488 1.498"], "saddle 1": ["F 0.137 2.644 -0.145", "Si 0.948 1.773 0.949", "F 2.459 2.313 0.615", "Ge -2.123 0.987 1.720", "O 0.024 -2.055 -2.379", "O -0.602 -1.739 0.277", "O 2.255 -0.514 -1.885", "O 1.134 0.209 0.570", "H 0.781 2.215 2.327", "H -3.382 1.957 1.519", "H -2.848 -0.277 1.024", "H -2.539 0.541 3.203", "H -0.543 -1.570 -2.998", "H 0.847 -1.511 -2.305", "H -0.507 -1.882 -0.697", "H 3.064 -1.033 -1.759", "H 1.984 -0.237 -0.981", "H 0.397 -0.477 0.537", "H -1.485 -1.344 0.407"], "intermediate 2": ["F -2.496 -1.243 -1.371", "Si -1.415 -0.340 -2.152", "F -1.575 1.106 -1.451", "Ge 2.074 1.724 0.689", "O 0.061 -0.921 -2.007", "O -1.053 -1.371 1.815", "O 1.101 -1.740 0.196", "O -1.191 1.352 1.512", "H -1.819 -0.209 -3.548", "H 2.362 1.835 -0.884", "H 2.817 0.299 0.824", "H 3.379 2.551 1.111", "H -1.166 -0.390 1.724", "H -1.828 -1.754 1.377", "H 0.347 -1.649 0.836", "H 1.747 -1.059 0.473", "H 0.487 -1.238 -1.132", "H -0.230 1.559 1.348", "H -1.601 1.487 0.641"], "saddle 2": ["F -2.732 -0.384 2.304", "Si -2.428 -0.429 0.720", "F -2.849 -1.930 0.308", "Ge 1.450 -1.652 1.805", "O -0.883 -0.153 0.419", "O 0.197 -0.349 -2.165", "O 1.355 2.146 -2.261", "O 0.207 2.491 0.302", "H -3.342 0.496 0.051", "H 1.159 -2.999 2.584", "H 2.302 -0.927 2.925", "H 2.652 -2.170 0.912", "H -0.037 -0.713 0.953", "H -0.196 -0.316 -1.264", "H -0.194 1.603 0.391", "H 0.905 2.654 -2.953", "H 0.968 1.238 -2.319", "H 0.842 -1.072 -2.126", "H 0.626 2.466 -0.586"], "the products' complex": ["F -1.028 -2.285 0.700", "Si -1.951 -0.868 0.260", "F -2.853 0.524 -0.177", "Ge 2.593 -0.729 -0.095", "O -1.037 -0.686 -1.151", "O -1.438 -0.071 1.659", "O 0.090 1.790 -1.579", "O -0.306 2.451 1.145", "H -3.185 -1.687 0.263", "H 2.901 0.509 -0.956", "H 1.678 -0.333 1.073", "H 1.896 -1.791 -0.964", "H -0.340 -1.354 -1.240", "H -0.719 1.597 1.402", "H -0.825 -0.599 2.190", "H -0.306 0.891 -1.469", "H 1.038 1.624 -1.701", "H -0.120 2.326 0.189", "H 3.911 -1.307 0.452"], "held point 2": ["F -1.863 -2.165 2.025", "Si -1.211 -0.800 1.430", "F -0.962 0.100 2.755", "Ge -2.820 0.230 0.000", "O 2.193 -1.018 -1.278", "O 2.772 0.236 0.880", "O 0.307 0.523 -2.073", "O 0.557 1.860 0.363", "H 0.107 -1.191 0.902", "H -2.713 -0.398 -1.401", "H -2.574 1.743 -0.086", "H -4.223 -0.040 0.576", "H 2.935 -1.042 -1.899", "H 2.582 -0.302 0.015", "H 2.632 -0.390 1.605", "H -0.487 -0.024 -2.159", "H 1.065 -0.127 -1.799", "H 0.359 1.460 -0.515", "H 1.343 1.346 0.661"], "intermediate 3": ["F 3.511 -0.369 -0.209", "Si 1.845 -0.400 0.179", "F 1.576 1.022 -0.617", "Ge 1.483 -2.434 -1.029", "O -0.020 -0.402 0.679", "O -0.898 1.621 2.044", "O -2.336 2.230 0.058", "O -1.872 0.021 -1.097", "H 2.106 -0.272 1.628", "H 1.871 -3.648 -0.152", "H 2.367 -2.503 -2.295", "H 0.017 -2.644 -1.466", "H -0.285 0.365 1.296", "H -1.520 1.935 1.255", "H -0.238 2.321 2.157", "H -3.268 2.331 0.297", "H -2.115 0.949 -0.674", "H -1.524 0.213 -1.980", "H -0.700 -0.336 -0.076"], "saddle 3": ["F 3.551 -0.357 -0.212", "Si 1.875 -0.377 0.143", "F 1.632 1.021 -0.707", "Ge 1.503 -2.445 -1.003", "O 0.018 -0.362 0.605", "O -0.868 1.534 2.012", "O -2.400 2.196 0.231", "O -1.887 0.079 -1.173", "H 2.116 -0.210 1.592", "H 1.447 -3.616 0.006", "H 2.619 -2.779 -2.018", "H 0.158 -2.458 -1.766", "H -0.279 0.414 1.247", "H -1.603 1.891 1.212", "H -0.217 2.242 2.127", "H -3.305 2.224 0.573", "H -2.153 0.936 -0.679", "H -1.561 0.367 -2.039", "H -0.647 -0.301 -0.150"]}, "notes_on_the_results": {"doubts": ["The highest point of the climb is held point 1, and no saddle, so the barrier is only a rough one."]}, "run_times": ["search by a learned potential (OrbMol-v2) plus a model of solvation, 2 runs (11 to 19 atoms): 298 to 898 s each on 16 vCPUs (AMD EPYC).", "convergence of saddles, with the descents to their ends, by B3LYP-D4 in C-PCM water, in PySCF, 9 runs (19 atoms): 301 to 788 s each on 8 vCPUs (AMD EPYC, Intel Xeon).", "relaxation of the lowest candidates by B3LYP-D4 in C-PCM water, in PySCF, 5 runs (19 atoms): 202 to 357 s each on 8 vCPUs (AMD EPYC).", "vibrations by B3LYP-D4 in C-PCM water, in PySCF, 10 runs (19 atoms): 231 to 372 s each on 16 vCPUs (AMD EPYC, Intel Xeon).", "search by a learned potential (OrbMol-v2) plus a model of solvation, 4 runs (3 to 8 atoms): 10 to 119 s each on 4 vCPUs (AMD EPYC).", "relaxation of the lowest candidates by B3LYP-D4 in C-PCM water, in PySCF, 5 runs (3 to 11 atoms): 17 to 108 s each on 4 vCPUs (AMD EPYC).", "vibrations by B3LYP-D4 in C-PCM water, in PySCF, 5 runs (3 to 11 atoms): 7 to 101 s each on 4 vCPUs (AMD EPYC).", "def2-TZVPD single points in PySCF, in four functionals in SMD water, and in ωB97M-V also in C-PCM and a vacuum, 15 runs (3 to 19 atoms): 18 to 377 s each on 4 vCPUs (AMD EPYC)."]}